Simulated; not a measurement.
{"formula": "Na2AmIO6", "space_group": "R-3", "property": "relaxed structure and formation energy", "method": {"name": "r²SCAN", "program": "dft", "known_error": "On compounds of Pa to Cm in our tests, with or without rVV10, it missed over 50 measured formation enthalpies by 0.07 to 0.08 eV per atom and 147 volumes by 2.2% on average."}, "notes": ["DFT took every step of the relaxation. No distortion of lower symmetry was looked for, except any that an order of spins or orbitals brings, so the crystal may be unstable against one.", "The values with spin–orbit coupling rest on a further run, with no atom moved and the spins started along c. All the others leave it out. With Pa to Cm we haven't tested the coupling's effect on the formation energy against measurement, and it can differ much between functionals and between programs.", "The hull is built from a list of measured and predicted phases of these elements, in the same method. Most of those were relaxed by a learned potential and then loosely by DFT, which in a few left the potential's cell as it was.", "In our tests the cohesive energies of Th to Cm missed by up to 1 eV per atom.", "The density takes Am's mass number as 243.", "Through its 9 O, Na shares faces with 1 Am and 1 I, edges with 6 Na, 3 Am and 3 I, and corners with 6 Na. Through its 6 O, Am shares faces with 2 Na, edges with 6 Na, and corners with 6 I. Through its 6 O, I shares faces with 2 Na, edges with 6 Na, and corners with 6 Am.", "Our list of phases has no other structure of this formula, so none was compared.", "Nearly all the compounds of Am from which the hull is built are copies of like elements' compounds, so a missing competing phase is likelier than usual.", "A partly filled 5f shell has several states in r²SCAN, and a calculation can end in one that is up to 0.1 eV per atom above the lowest, with another gap and another ranking of the magnetic orders. In our tests against measurement, r²SCAN bound trivalent americium too weakly, by about 0.8 eV for each Am atom, and tetravalent by 0.4. So it can make americium divalent where it really isn't.", "The moments on americium are the spins alone, without the orbital moment. In trivalent americium, the usual kind, the orbital moment cancels the spin, so americium may really have no moment.", "Americium has no stable isotope, so this crystal is radioactive.", "Its two gaps alone don't show whether spin–orbit coupling has inverted the bands.", "With spin–orbit coupling a gap in r²SCAN is usually too narrow, unless the bands are inverted, so it needn't be nearer the real one than the gap without.", "r²SCAN can choose the wrong magnetic order, or give one to a crystal that really has none."], "caution": "Some of these results are doubtful; see the notes after them.", "values": {"formation_energy_eV_per_atom": -1.644, "energy_above_hull_meV_per_atom": 81, "cohesive_energy_eV_per_atom": 3.92, "band_gap_eV": 0.38, "gap_is_direct": true, "least_direct_gap_eV": 0.38, "density_g_per_cm3": 6.37, "volume_Å3_per_atom": 13.35, "magnetic_order": "ferromagnetic", "kind_of_order_is_decided_in_this_method": false, "net_moment_μB_per_formula_unit": 6.0, "formation_energy_with_spin_orbit_eV_per_atom": -1.653, "band_gap_with_spin_orbit_eV": 0.17, "dimensions_of_bonding": 3, "is_polar": false, "nearest_neighbours_Å": {"I–O": 1.89, "Am–O": 2.32, "Na–O": 2.36}, "neighbours": {"Na": "9 O (3 at 2.36, 3 at 2.66 and 3 at 3.15 Å) [3 more O at 3.45 Å]", "Am": "6 O at 2.32 Å [AmO₆ octahedron, angles 85 to 95°]", "I": "6 O at 1.89 Å [IO₆ octahedron]", "O": "1 I at 1.89 Å, 1 Am at 2.32 Å and 3 Na (1 at 2.36, 1 at 2.66 and 1 at 3.15 Å)"}, "shortest_distances_of_other_pairs_Å": {"Na–I": 3.26, "Na–Am": 3.46, "Na–Na": 3.83}, "lowest_mixture_of_other_formulas": [{"formula": "NaIO3", "space_group": "Pnma", "share_of_atoms": 0.375, "formation_energy_eV_per_atom": -0.956, "structure_is_from": "the Materials Project"}, {"formula": "AmO2", "space_group": "Fm-3m", "share_of_atoms": 0.3, "formation_energy_eV_per_atom": -3.092}, {"formula": "Na5IO6", "space_group": "C2/m", "share_of_atoms": 0.3, "formation_energy_eV_per_atom": -1.462, "structure_is_from": "the Materials Project"}, {"formula": "O2", "space_group": "C2/m", "share_of_atoms": 0.025, "formation_energy_eV_per_atom": -0.028, "structure_is_from": "the Materials Project"}], "energy_above_that_mixture_meV_per_atom": 81}, "structure": {"cell": {"a": 5.769, "c": 13.891}, "sites": [["Na", "6c", 0, 0, 0.265], ["Am", "3a", 0, 0, 0], ["I", "3b", 0, 0, 0.5], ["O", "18f", 0.0453, 0.4275, 0.2452]], "relaxed_in": "r²SCAN", "before_relaxation": {"source": "a guess, made by putting other elements into another crystal's structure, with its cell estimated from like compounds, by learned potentials and a fit to DFT's volumes", "space_group": "R-3", "cell": {"a": 5.759, "c": 14.065}, "sites": [["Na", "6c", 0, 0, 0.2634], ["Am", "3a", 0, 0, 0], ["I", "3b", 0, 0, 0.5], ["O", "18f", 0.0443, 0.4307, 0.2443]]}}, "notes_on_the_results": {"notes": ["Another state ties with parallel spins, which are shown by convention.", "The formation energy is relative to bcc Na, distorted double hcp Am (antiferromagnetic in r²SCAN, unlike the real metal), solid I₂ and O₂ molecules.", "The relaxed crystal is itself among the listed phases, one built by analogy with a form of Na₂NdIO₆.", "The magnetic order is undecided, since the lowest states are too close to rank with confidence.", "The gap depends on the order: in r²SCAN and on the same k-points, another state, with opposed spins and no net moment, has a gap that is 0.14 eV wider.", "The band gap is direct, at the zone-boundary point k = (0, 0, 1.5). Both edges of the gap belong to the majority spin. r²SCAN puts the filled 5f levels of americium too high and the empty ones too low, so the real gap may be much wider than r²SCAN's, as it was by 1.5 to 2 eV in our tests of three dioxides. Here k is in the reciprocal axes of the conventional cell."]}, "run_times": {"relaxation_and_ground_state": ["r²SCAN single point, 5 runs (10 atoms, spin-polarised): from 26 s (4×4×4 k-mesh) to 39 s (6×6×6 k-mesh, light settings) on 4 vCPUs (Intel Xeon), summing to 2.6 min.", "r²SCAN single point, 8 runs (spin-polarised): from 9 s (20 atoms, 81 k-points, light settings) to 3.4 min (20 atoms, 200 k-points) on 16 vCPUs, summing to 7.8 min.", "r²SCAN relaxation (10 atoms, 5×5×5 k-mesh, spin-polarised, 6 steps): 37 s on 16 vCPUs (Intel Xeon).", "r²SCAN single point with band energies, 2 runs (10 atoms, 400 k-points, spin-polarised): 32 s (bands at 3 k-points) and 42 s (bands at 172 k-points) on 16 vCPUs (Intel Xeon).", "r²SCAN single point with band energies (10 atoms, 98 k-points, bands at 14 k-points, spin-polarised): 30 s on 4 vCPUs (Intel Xeon).", "r²SCAN+SOC single point with band energies, 2 runs (10 atoms, 98 k-points): 50 s (bands at 14 k-points) and 70 s (with a search for the band edges over many further k-points) on 16 vCPUs (Intel Xeon).", "Together these used 3.3 vCPU-hours."]}}